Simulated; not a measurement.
{"formula": "KAgCo2Cl6", "space_group": "C2/c", "property": "refractive index and optical absorption", "method": {"name": "r²SCAN+U+rVV10 by independent particles, moved to HSE06's gap, without excitons, local fields, phonons or spin–orbit coupling", "program": "dft", "known_error": "We have no test on magnets, and in our tests on 54 other crystals with direct gaps over 1.2 eV, it missed the refractive index measured below the gap by 3% on average."}, "notes": ["In a magnet one shift for all transitions is crude, and those within an ion's own shell, which colour many such crystals, are missing.", "The onsets share the error of HSE06's gap. In our tests on 44 magnetic insulators of 3d metals, HSE06 missed the measured gap, mostly an edge of absorption, by 0.7 eV on average, and was usually too wide.", "Coordinates of k are in the reciprocal axes of the conventional cell.", "The remaining notes are on the crystal's structure and ground state.", "In our tests on five chlorides and bromides, the gap in r²SCAN with a U was up to 1.5 eV too narrow.", "r²SCAN+U+rVV10 can choose the wrong magnetic order, or give one to a crystal that really has none."], "values": {"refractive_index_at_long_wavelengths": 1.76, "electronic_permittivity": 3.1, "refractive_index_at_589_nm": 1.8, "refractive_index_at_589_nm_by_polarisation": {"at 6° from c": 1.77, "along b": 1.79, "nearly perpendicular to the bc plane": 1.83}, "birefringence_at_long_wavelengths": 0.047, "birefringence_at_589_nm": 0.059, "abbe_number": 28, "onset_of_direct_absorption_at_1_per_μm_eV": 3.71, "onset_above_band_gap_eV": 0.07, "onset_of_direct_absorption_at_10_per_μm_eV": 4.06, "direct_absorption_at_589_nm_per_μm": 0, "efficiency_of_an_ideal_solar_cell_0.5_μm_thick_by_direct_absorption_percent": 0.5}, "structure": {"cell": {"a": 13.126, "b": 11.291, "c": 6.993, "beta": 106.27}, "sites": [["K", "4e", 0, 0.1866, 0.25], ["Ag", "4e", 0, 0.603, 0.25], ["Co", "8f", 0.2138, 0.0933, 0.7552], ["Cl", "8f", 0.1089, 0.4109, 0.1384], ["Cl", "8f", 0.1341, 0.0389, 0.0009], ["Cl", "8f", 0.1541, 0.2749, 0.6523]], "relaxed_in": "r²SCAN+U+rVV10 (U = 2.3 eV on Co)", "starting_structure": "a calculated one from the Alexandria database"}, "ground_state": {"method": "r²SCAN+U+rVV10", "program": "dft", "energy_above_hull_meV_per_atom": 42, "magnetic_order": "antiferromagnetic"}, "notes_on_the_results": {"notes": ["Every transition is moved up by 1.29 eV, which makes the least direct gap 3.71 eV, as in HSE06. The band gap in HSE06 is 3.64 eV, and without phonons nothing is absorbed between the two.", "The transition across r²SCAN+U+rVV10's least direct gap, at a point near k = (0.33, 0, −0.13), is forbidden or nearly so: its Kane energy 2|p|²/m is under 0.01 eV. No transition at that point up to 3.0 eV higher has a mean Kane energy of 1 eV.", "The polarisations' onsets lie close together: their spread, from where one reaches 1 per μm to where all do, is 0.02 eV.", "Up to 11 eV, the mean ε₂, smoothed by 0.1 eV, has peaks of 1.1 at 4.2 eV and 0.86 at 5.2 eV."]}, "run_times": {"this_property": ["HSE06 single point with band energies (20 atoms, 18 k-points, bands at 6 k-points, spin-polarised): 2.6 min on 16 vCPUs (Intel Xeon).", "r²SCAN+U+rVV10 single point with independent-particle optics (20 atoms, 90 k-points, 215 bands, k·p interpolation between the k-points, spin-polarised): 2.1 min on 16 vCPUs (Intel Xeon).", "r²SCAN+U+rVV10 single point with independent-particle optics (20 atoms, 90 k-points, 1 k-point for the optics, 55 empty bands, spin-polarised): 2.6 min on 16 vCPUs (Intel Xeon).", "Together these used 2.0 vCPU-hours."]}}